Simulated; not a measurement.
{"material": "amorphous SiO₂/largely crystalline HfO₂ with an oxide layer of Pa", "family": "dipole layers between amorphous silica and largely crystalline hafnia", "design": {"dopant": "Pa", "codopant": null, "share": 50}, "added_cations_1e14_per_cm2": {"Pa": 7.26}, "method": "Learned potentials made this structure. NEP89 quenched the two films, and PET-MAD relaxed them, and then, with every mass set to 25 u, melted the middle of the stack at 5000 K, held it at 3200 K for 4.5 ps, cooled it to 1400 K in 9 ps and then to 100 K, and relaxed it. r²SCAN at 500 eV (PAW, Γ point, dipole correction) then relaxed it for up to 12 steps, towards 0.12 eV/Å. Atoms tagged 0 stayed where the potentials put them, and those tagged 2 moved as one body. The undoped stacks' and crystalline oxides' values were calculated beforehand in the DFT code, with the same PAW files. A threshold shift is the vacuum step of a blank, which is the same stack with a layer of HfO₂, less this stack's.", "check_against_measurements": "This method missed its check: for six elements, differences between mean shifts were 0.32 V off, where 0.25 was allowed and predicting no change gives 0.44. That supports a large change's direction, and not its size. The other quantities are unchecked. No measured shift was compared for Pa.", "limits": "There is no silicon channel, gate metal or fixed charge, and the layer was put at the interface by hand. The potentials have no explicit long-range electrostatics. PET-MAD's energies favour large dipoles more than r²SCAN's do, so it probably exaggerates differences between layers. The slab's free faces can set its gap. The melt's height is fixed by an assumed volume for each oxide, which the added thickness mostly repeats.", "note": "This is one small glass. Its step scatters from glass to glass by 0.6 to 1.2 V, depending on the layer, so only the mean of many is a prediction. A state's shares are as the DFT code divides it among the atoms, and another division would give other shares.", "zero_of_the_shifts": "The blank only adds HfO₂ to HfO₂, which should shift nothing, yet its vacuum step lies 0.26 ± 0.05 V from that of the stack with no layer, for an unknown cause. So the zero of these shifts is unsure by about that much, and those from the blank were mostly more negative than the measured ones.", "threshold_shift_of_all_cells_V": {"mean": -0.263, "standard_error": 0.056, "cells": 127, "mean_from_the_stack_with_no_layer": 0.001}, "r2SCAN": {"vacuum_step_hafnia_less_silica_eV": -1.466, "slab_gap_eV": 2.847, "highest_filled_state_shares": {"O": 0.8, "Si": 0.0, "Hf": 0.02, "Pa": 0.18}, "lowest_empty_state_shares": {"O": 0.14, "Si": 0.0, "Hf": 0.0, "Pa": 0.86}, "threshold_shift_V": 0.176, "largest_force_left_eV_per_angstrom": 0.075, "dopants": {"Pa": {"effective_coordination_number": 5.08, "oxygen_bond_angstrom": 2.163, "share_of_its_oxygens_on_Si": 0.26, "share_of_its_oxygens_on_Hf": 0.48}}, "Si_O_Si_bridges": 43, "oxygens_on_one_Si": 10, "O_O_bonds": 0}, "structure_from_the_learned_potentials": {"cell_angstrom": [10.5, 10.5, 30.0], "elements": "O O O Si O Si Si Si Si O O O Si O O Si O O Si O Si O O Si O Si O Si O Si O O O O O Si O O Si O Si O O O O O O Si O O O O O O O Si O Si Si Si Si O Si O O O O O Si O O O O Hf O Hf Hf O O O O O O O O O Hf Hf O O O Hf O Hf O O O O Hf O Hf O O O Hf O Hf Hf O O O O Hf Hf Hf O Hf Hf O Hf O O O Hf Hf Hf O O O Hf O Hf O O O O O O O O Hf O O O Pa O O Pa O Pa O O O Pa O Pa Pa Pa O O O O O O O O O O Pa O O O", "tags": "1010011110010111110000110000100011111101010100100001000111101011010101002212212212222111212111222221221121112122122111121111221212211121211112221111111111111111111111111111", "positions_angstrom": [[2.46, 5.244, 10.686], [8.64, 5.703, 7.705], [1.933, 9.724, 9.288], [5.654, 4.928, 6.895], [6.681, 10.021, 9.004], [5.38, 0.381, 8.825], [0.629, 2.404, 11.018], [2.298, 5.934, 12.164], [1.499, 4.758, 9.451], [6.353, 4.644, 8.341], [8.553, 8.902, 7.586], [1.373, 2.304, 12.452], [1.719, 0.686, 8.686], [7.396, 0.675, 11.595], [8.636, 7.239, 12.282], [8.967, 0.359, 11.323], [5.059, 1.048, 10.256], [6.248, 8.28, 12.251], [2.967, 1.622, 6.117], [2.766, 3.223, 5.806], [8.082, 9.222, 9.084], [2.188, 3.916, 8.174], [7.697, 7.876, 9.927], [1.545, 1.819, 13.991], [8.873, 7.211, 5.558], [7.969, 4.474, 8.552], [9.904, 9.843, 5.546], [2.728, 4.519, 6.759], [9.653, 1.812, 11.201], [0.227, 0.651, 6.087], [0.451, 7.987, 6.927], [4.494, 1.259, 5.623], [8.117, 4.314, 12.787], [9.145, 10.112, 9.888], [8.329, 4.412, 10.096], [3.219, 8.799, 9.05], [1.54, 1.604, 9.966], [3.739, 6.661, 12.5], [8.563, 2.838, 6.164], [5.444, 2.634, 15.031], [8.208, 5.837, 6.134], [4.334, 9.731, 8.336], [2.876, 1.287, 7.711], [3.111, 1.444, 14.283], [8.455, 3.114, 7.778], [5.592, 3.574, 6.03], [9.712, 9.924, 12.401], [9.53, 8.482, 6.373], [0.432, 0.506, 7.702], [6.58, 5.996, 6.087], [1.726, 0.815, 5.424], [1.567, 7.474, 11.957], [4.114, 5.325, 7.021], [0.811, 6.047, 8.713], [7.326, 1.817, 5.748], [7.263, 7.339, 11.398], [2.128, 5.384, 16.764], [4.741, 1.395, 14.259], [3.146, 8.119, 12.014], [1.43, 6.865, 7.461], [6.052, 1.572, 11.429], [1.761, 5.754, 6.31], [7.329, 4.42, 11.383], [0.46, 3.842, 10.285], [8.563, 4.352, 5.478], [8.581, 2.421, 14.839], [5.712, 1.647, 7.862], [3.721, 8.394, 10.528], [5.797, 2.002, 6.291], [3.269, 9.278, 13.106], [2.737, 7.598, 8.092], [9.898, 2.016, 5.783], [8.132, 3.077, 22.762], [9.606, 10.076, 24.147], [6.762, 10.131, 18.924], [9.607, 3.076, 24.147], [1.768, 8.326, 23.044], [1.206, 8.12, 14.825], [0.401, 4.824, 24.514], [2.881, 6.576, 22.759], [5.192, 1.357, 12.747], [5.602, 6.578, 22.565], [8.46, 1.327, 24.575], [3.209, 4.826, 24.573], [8.13, 6.579, 22.763], [6.468, 8.067, 16.719], [0.259, 3.114, 20.406], [0.123, 6.582, 20.414], [0.401, 8.326, 24.517], [9.774, 6.168, 14.624], [5.601, 10.076, 22.566], [0.071, 10.135, 20.431], [9.315, 6.352, 18.717], [5.421, 6.607, 20.41], [0.355, 3.075, 22.559], [5.65, 1.326, 24.522], [2.884, 3.076, 22.758], [8.461, 8.328, 24.576], [4.355, 3.075, 24.149], [1.706, 3.246, 18.884], [7.019, 1.327, 23.051], [3.208, 1.327, 24.572], [6.721, 3.142, 19.063], [6.742, 8.247, 20.866], [7.02, 4.827, 23.049], [1.576, 6.711, 19.02], [2.67, 5.025, 18.723], [5.516, 9.896, 20.471], [0.352, 10.075, 22.56], [9.454, 1.39, 20.775], [0.353, 6.576, 22.56], [8.462, 4.829, 24.574], [2.754, 8.466, 19.277], [7.017, 8.327, 23.052], [1.77, 4.824, 23.044], [6.532, 1.311, 20.909], [8.149, 4.78, 19.192], [8.004, 1.345, 19.3], [6.784, 4.891, 20.91], [4.352, 10.076, 24.15], [1.484, 8.356, 20.959], [9.302, 3.039, 18.806], [9.47, 4.793, 20.703], [0.924, 5.033, 15.3], [1.769, 1.326, 23.043], [9.606, 6.576, 24.146], [1.41, 9.996, 18.987], [5.65, 4.825, 24.519], [3.873, 10.273, 19.412], [4.353, 6.575, 24.149], [5.605, 3.075, 22.565], [2.531, 1.259, 18.748], [4.208, 4.912, 20.277], [6.677, 6.323, 18.776], [3.208, 8.326, 24.571], [9.522, 8.367, 20.314], [0.401, 1.327, 24.514], [1.486, 4.857, 20.864], [1.665, 5.165, 13.391], [4.22, 8.201, 20.711], [5.379, 3.281, 20.556], [2.88, 10.076, 22.759], [8.129, 10.077, 22.762], [5.649, 8.326, 24.524], [8.071, 4.596, 14.882], [4.243, 2.3, 19.342], [7.578, 1.569, 17.215], [8.286, 8.411, 18.328], [1.558, 1.392, 20.796], [5.403, 6.258, 16.859], [9.792, 4.199, 16.273], [9.273, 8.458, 16.731], [6.588, 5.86, 11.308], [9.822, 1.863, 16.316], [6.34, 3.151, 11.232], [9.947, 8.184, 13.641], [5.507, 2.434, 17.206], [6.171, 8.465, 14.394], [0.761, 0.529, 14.599], [8.083, 9.083, 14.436], [2.837, 8.968, 17.158], [5.063, 10.446, 14.969], [6.577, 6.213, 14.789], [1.06, 3.024, 14.959], [0.899, 1.382, 17.324], [4.43, 4.385, 17.474], [3.759, 1.356, 17.048], [7.054, 4.533, 16.798], [2.799, 9.432, 15.275], [4.317, 7.695, 15.218], [9.33, 10.434, 18.705], [4.137, 6.859, 18.547]]}, "structure_after_r2SCAN": {"cell_angstrom": [10.5, 10.5, 30.0], "elements": "O O O Si O Si Si Si Si O O O Si O O Si O O Si O Si O O Si O Si O Si O Si O O O O O Si O O Si O Si O O O O O O Si O O O O O O O Si O Si Si Si Si O Si O O O O O Si O O O O Hf O Hf Hf O O O O O O O O O Hf Hf O O O Hf O Hf O O O O Hf O Hf O O O Hf O Hf Hf O O O O Hf Hf Hf O Hf Hf O Hf O O O Hf Hf Hf O O O Hf O Hf O O O O O O O O Hf O O O Pa O O Pa O Pa O O O Pa O Pa Pa Pa O O O O O O O O O O Pa O O O", "tags": "1010011110010111110000110000100011111101010100100001000111101011010101002212212212222111212111222221221121112122122111121111221212211121211112221111111111111111111111111111", "positions_angstrom": [[2.516, 5.264, 10.649], [8.64, 5.703, 7.705], [1.963, 9.733, 9.3], [5.654, 4.928, 6.895], [6.681, 10.021, 9.004], [5.378, 0.373, 8.809], [0.628, 2.431, 10.995], [2.371, 5.959, 12.116], [1.523, 4.77, 9.44], [6.353, 4.644, 8.341], [8.553, 8.902, 7.586], [1.348, 2.338, 12.441], [1.719, 0.686, 8.686], [7.402, 0.708, 11.555], [8.722, 7.22, 12.166], [8.974, 0.402, 11.288], [5.036, 1.02, 10.251], [6.321, 8.295, 12.252], [2.967, 1.622, 6.117], [2.766, 3.223, 5.806], [8.082, 9.222, 9.084], [2.188, 3.916, 8.174], [7.689, 7.868, 9.891], [1.589, 1.906, 13.976], [8.873, 7.211, 5.558], [7.969, 4.474, 8.552], [9.904, 9.843, 5.546], [2.728, 4.519, 6.759], [9.643, 1.858, 11.152], [0.227, 0.651, 6.087], [0.451, 7.987, 6.927], [4.494, 1.259, 5.623], [8.017, 4.296, 12.77], [9.152, 10.112, 9.88], [8.373, 4.46, 10.088], [3.241, 8.803, 9.027], [1.536, 1.609, 9.965], [3.806, 6.686, 12.468], [8.563, 2.838, 6.164], [5.468, 2.763, 15.04], [8.208, 5.837, 6.134], [4.342, 9.73, 8.292], [2.876, 1.287, 7.711], [3.174, 1.607, 14.201], [8.455, 3.114, 7.778], [5.592, 3.574, 6.03], [9.737, 9.994, 12.383], [9.53, 8.482, 6.373], [0.432, 0.506, 7.702], [6.58, 5.996, 6.087], [1.726, 0.815, 5.424], [1.632, 7.501, 11.913], [4.114, 5.325, 7.021], [0.811, 6.047, 8.713], [7.326, 1.817, 5.748], [7.289, 7.339, 11.368], [2.096, 5.47, 16.723], [4.796, 1.535, 14.224], [3.221, 8.149, 11.985], [1.43, 6.865, 7.461], [6.065, 1.61, 11.355], [1.761, 5.754, 6.31], [7.317, 4.436, 11.323], [0.486, 3.88, 10.297], [8.563, 4.352, 5.478], [8.557, 2.582, 14.86], [5.712, 1.647, 7.862], [3.783, 8.401, 10.494], [5.797, 2.002, 6.291], [3.34, 9.324, 13.063], [2.737, 7.598, 8.092], [9.898, 2.016, 5.783], [8.083, 3.277, 22.712], [9.557, 10.276, 24.097], [6.738, 10.32, 18.907], [9.558, 3.276, 24.097], [1.719, 8.526, 22.994], [1.264, 8.213, 14.686], [0.353, 5.024, 24.464], [2.832, 6.776, 22.709], [5.276, 1.531, 12.728], [5.554, 6.778, 22.515], [8.412, 1.527, 24.525], [3.16, 5.026, 24.523], [8.081, 6.779, 22.713], [6.561, 8.181, 16.65], [0.237, 3.295, 20.36], [0.107, 6.766, 20.364], [0.352, 8.527, 24.468], [9.791, 6.207, 14.505], [5.552, 10.276, 22.516], [0.061, 10.328, 20.381], [9.293, 6.542, 18.702], [5.402, 6.801, 20.358], [0.306, 3.275, 22.509], [5.601, 1.526, 24.472], [2.835, 3.276, 22.709], [8.412, 8.528, 24.526], [4.306, 3.275, 24.099], [1.717, 3.42, 18.873], [6.97, 1.527, 23.001], [3.159, 1.527, 24.522], [6.71, 3.336, 19.032], [6.712, 8.432, 20.802], [6.971, 5.027, 22.999], [1.575, 6.882, 18.974], [2.663, 5.195, 18.694], [5.48, 10.081, 20.43], [0.303, 10.275, 22.51], [9.419, 1.592, 20.743], [0.304, 6.777, 22.51], [8.413, 5.029, 24.524], [2.729, 8.646, 19.204], [6.968, 8.528, 23.002], [1.722, 5.025, 22.994], [6.486, 1.508, 20.868], [8.14, 4.957, 19.143], [7.967, 1.522, 19.298], [6.754, 5.086, 20.859], [4.303, 10.276, 24.1], [1.454, 8.552, 20.894], [9.292, 3.204, 18.726], [9.441, 4.957, 20.648], [0.941, 5.108, 15.243], [1.72, 1.527, 22.993], [9.557, 6.777, 24.097], [1.403, 10.19, 18.934], [5.601, 5.026, 24.469], [3.852, 10.456, 19.353], [4.304, 6.775, 24.099], [5.556, 3.275, 22.515], [2.517, 1.438, 18.676], [4.188, 5.097, 20.233], [6.665, 6.511, 18.714], [3.159, 8.526, 24.521], [9.503, 8.561, 20.265], [0.352, 1.527, 24.465], [1.453, 5.053, 20.811], [1.737, 5.211, 13.359], [4.19, 8.384, 20.641], [5.364, 3.478, 20.511], [2.831, 10.277, 22.71], [8.081, 10.277, 22.713], [5.6, 8.526, 24.474], [8.055, 4.741, 14.83], [4.256, 2.493, 19.242], [7.502, 1.75, 17.208], [8.281, 8.602, 18.331], [1.522, 1.572, 20.747], [5.41, 6.418, 16.837], [9.772, 4.323, 16.22], [9.355, 8.65, 16.81], [6.58, 5.878, 11.264], [9.783, 2.059, 16.363], [6.353, 3.17, 11.051], [10.026, 8.181, 13.493], [5.47, 2.6, 17.202], [6.225, 8.593, 14.39], [0.926, 0.561, 14.604], [8.195, 8.972, 14.361], [2.786, 9.078, 17.081], [5.104, 10.577, 14.906], [6.588, 6.342, 14.74], [1.054, 3.093, 14.939], [0.89, 1.578, 17.301], [4.431, 4.562, 17.446], [3.727, 1.483, 16.972], [6.989, 4.7, 16.73], [2.78, 9.603, 15.211], [4.402, 7.887, 15.228], [9.291, 10.62, 18.683], [4.134, 7.04, 18.479]]}, "run_times": ["melt and quench of 2 cells with the learned potential PET-MAD, 64 runs (172 atoms): 2,159 to 5,336 s each on 4 vCPUs (AMD EPYC, Intel Xeon).", "r²SCAN relaxation, 128 runs (172 atoms): 265 to 5,356 s each on 16 vCPUs (AMD EPYC, Intel Xeon).", "HSE06 single point, 4 runs (172 atoms): 489 to 1,378 s each on 16 vCPUs (AMD EPYC, Intel Xeon)."]}